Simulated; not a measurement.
{"formula": "Fe3Ir4", "space_group": "I4/mmm", "property": "Bader charges", "method": {"name": "r²SCAN, with Bader's analysis of the density", "program": "our DFT code", "known_error": "In our tests on over 100 crystals, our DFT code's and VASP's mean charges of an element differed by 0.01 e in the median, and by about 0.3 e at most, in perchlorates, where our DFT code's match a calculation with all the electrons."}, "notes": ["Sites are numbered by element in the order of the structure's list, and are given only where an element's atoms differ by 0.05 e or more.", "A Bader charge is not an oxidation state: in a salt it's usually smaller, and in an alloy it also counts how the atoms share the space.", "Our own script averages the atoms' charges, and gives any maximum of the density on a bond between two like atoms of a non-metal or metalloid to those atoms.", "Electrons between the atoms, as in an electride, count as an atom's unless the density has a maximum there.", "The values leave out spin–orbit coupling.", "The remaining notes are on the crystal's structure and ground state.", "r²SCAN puts the magnetic metals Cr, Fe and Co too low in energy beside many of their compounds, so one that has been made can seem unstable, most of all where that element is among its competing phases.", "r²SCAN can give a metal moments that are too large, or that the real one lacks, and can choose the wrong order."], "caution": "The crystal's structure or ground state is in some doubt; see the notes after the results.", "structure": {"cell": {"a": 2.771, "c": 24.396}, "sites": [["Fe", "2a", 0, 0, 0], ["Fe", "4e", 0, 0, 0.2813], ["Ir", "4e", 0, 0, 0.1507], ["Ir", "4e", 0, 0, 0.4283]], "relaxed_in": "r²SCAN", "starting_structure": "a calculated one from the Alexandria database"}, "values": {"mean_charges_e": {"Fe": 0.52, "Ir": -0.39}, "charges_of_unlike_sites_e": {"Fe1": 0.76, "Fe2": 0.4}, "mean_basin_volumes_Å3": {"Fe": 10.0, "Ir": 15.9}}, "ground_state": {"method": "r²SCAN", "program": "our DFT code", "energy_above_hull_meV_per_atom": 140, "magnetic_order": "ferrimagnetic", "kind_of_order_is_decided_in_this_method": false}, "notes_on_the_results": {"notes": ["The remaining notes are on the crystal's structure and ground state.", "The magnetic order is undecided, since the lowest states are too close to rank with confidence."]}, "run_times": {"this_property": ["Our DFT code, r²SCAN single point with Bader charges (7 atoms, 1,600 k-points, spin-polarised): 30 s on 16 vCPUs (AMD EPYC)."]}}